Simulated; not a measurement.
{"formula": "Pd2AsO6", "space_group": "P4_2/mnm", "property": "magnetic ground state among collinear orders", "method": {"name": "r²SCAN", "program": "dft", "known_error": "On oxides and halides that come out as metals without a U in our tests, it told rightly whether a magnet has a net moment or is an antiferromagnet in 25 of 44, and gave moments to 32 of 38 that have no magnetic order. Its competing phases and elements may have used any of our builds. Put on one zero, their energies agreed within 0.13 meV per atom in nine of ten, but about one magnetic run in fifty ended in another state."}, "structure": {"cell": {"a": 4.54, "c": 9.081}, "sites": [["Pd", "4e", 0, 0, 0.3324], ["As", "2a", 0, 0, 0], ["O", "4f", 0.2945, 0.2945, 0], ["O", "8j", 0.3128, 0.3128, 0.3435]], "relaxed_in": "r²SCAN", "starting_structure": "a calculated one from the Alexandria database"}, "values": {"magnetic_order": "none", "kind_of_order_is_decided_in_this_method": true, "net_moment_μB_per_formula_unit": 0.0}, "ground_state": {"method": "r²SCAN", "program": "dft", "energy_above_hull_meV_per_atom": 31}, "notes_on_the_results": {"notes": ["No lower state came from starting with parallel or opposed spins."]}}